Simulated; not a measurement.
{"formula": "BaCo4Ge6", "space_group": "I-42m", "property": "a calculation that gave no result", "of": {"calculation": "magnetocrystalline anisotropy", "settings": {"functional": "r2SCAN", "self-consistent": false}}, "method": {"name": "magnetocrystalline anisotropy, for the crystal as relaxed in r²SCAN", "program": "dft"}, "notes": ["The remaining notes are on the crystal's structure and ground state.", "r²SCAN puts the magnetic metals Cr, Fe and Co too low in energy beside many of their compounds, so one that has been made can seem unstable, most of all where that element is among its competing phases."], "caution": "The crystal's structure or ground state is in some doubt; see the notes after the results.", "structure": {"cell": {"a": 6.423, "c": 8.568}, "sites": [["Ba", "2a", 0, 0, 0], ["Co", "8i", 0.1625, 0.1625, 0.4085], ["Ge", "4c", 0, 0.5, 0], ["Ge", "8i", 0.1848, 0.1848, 0.6911]], "relaxed_in": "r²SCAN", "starting_structure": "a calculated one from the Open Quantum Materials Database"}, "ground_state": {"method": "r²SCAN", "program": "dft", "energy_above_hull_meV_per_atom": 155, "magnetic_order": "ferromagnetic", "kind_of_order_is_decided_in_this_method": false}, "notes_on_the_results": {"notes": ["The anisotropy is not settled, since the spins' response to spin–orbit coupling comes out unstable. An unstable response may be the method's fault, or the calculated collinear order may be no minimum.", "The remaining notes are on the crystal's structure and ground state.", "The magnetic order is undecided, since the lowest states are too close to rank with confidence. DFT often gives a metal weak moments that the real one lacks, so this one's may not be real."]}, "run_times": {"this_calculation": ["r²SCAN single point with force-theorem magnetic anisotropy, stopped by an error, 3 runs (11 atoms, 6×6×6 k-mesh, spin-polarised): 69 s to 2.1 min each on 16 vCPUs, summing to 5.1 min."]}}